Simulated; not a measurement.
{"formula": "ZnB2S4O16", "space_group": "P2_1/c", "property": "dielectric response", "method": {"name": "r²SCAN perturbation theory, at 0 K", "program": "dft", "known_error": "In our tests against measurements, in r²SCAN, electronic permittivities of main-group and closed-shell compounds were typically 4% too high (65 crystals), and static ones under 20 were 4% off (85, mostly measured at room temperature)."}, "notes": ["The indices and the reflectance, at normal incidence, hold well below the gap and above the vibrations, and the polarisability is by Clausius and Mossotti's relation. A single permittivity is a mean over directions, and the single index and the reflectance follow from the mean electronic permittivity. The principal indices are listed lowest first, and the birefringence is their spread.", "Tensors have x along a and y in the plane of a and b, and a Born tensor is that of the atom at its site's listed position, with a row for each direction of the field. An element's sites are numbered in the structure's order.", "The listed frequencies are harmonic, at Γ and transverse, with each degenerate set given once. Stability away from Γ wasn't calculated.", "The remaining notes are on the crystal's structure and ground state.", "The gap in r²SCAN is typically 20 to 30% too narrow, by our tests."], "structure": {"cell": {"a": 7.872, "b": 8.128, "c": 9.633, "beta": 118.6}, "sites": [["Zn", "2a", 0, 0, 0], ["B", "4e", 0.2813, 0.0524, 0.6288], ["S", "4e", 0.0021, 0.6243, 0.1662], ["S", "4e", 0.4453, 0.1482, 0.1674], ["O", "4e", -0.0001, 0.1329, 0.186], ["O", "4e", 0.0622, 0.7285, 0.619], ["O", "4e", 0.1268, 0.021, 0.6724], ["O", "4e", 0.2023, 0.0741, 0.4566], ["O", "4e", 0.2868, 0.0326, 0.088], ["O", "4e", 0.3697, 0.2024, 0.7181], ["O", "4e", 0.4187, 0.5809, 0.1666], ["O", "4e", 0.4525, 0.6917, 0.415]], "relaxed_in": "r²SCAN", "starting_structure": "a calculated one from the Open Quantum Materials Database"}, "values": {"static_permittivity": 5.45, "electronic_permittivity": 2.49, "ionic_permittivity": 2.97, "refractive_index": 1.58, "principal_refractive_indices": [1.557, 1.58, 1.593], "birefringence": 0.036, "reflectance_below_the_gap": 0.05, "electronic_polarisability_Å3_per_formula_unit": 21.4, "static_permittivity_tensor": [[5.02, 0, 0.32], [0, 5.81, 0], [0.32, 0, 5.52]], "electronic_permittivity_tensor": [[2.48, 0, 0.06], [0, 2.5, 0], [0.06, 0, 2.48]], "born_charges_e": [{"site": "Zn", "mean": 2.7, "tensor": [[2.66, 0.05, -0.21], [0.4, 2.73, -0.09], [0.02, 0.28, 2.71]]}, {"site": "B", "mean": 2.78, "tensor": [[2.77, -0.01, 0.6], [0.36, 3.02, -0.01], [0.42, -0.55, 2.56]]}, {"site": "S1", "mean": 3.73, "tensor": [[3.69, -0.47, -0.09], [0.12, 3.53, -0.16], [0.12, 0.16, 3.96]]}, {"site": "S2", "mean": 3.62, "tensor": [[3.58, -0.24, 0.64], [-0.54, 3.87, -0.12], [0.37, -0.04, 3.42]]}, {"site": "O1", "mean": -1.36, "tensor": [[-1.2, 0.05, 0.69], [0.05, -0.88, -0.18], [0.71, -0.17, -2.01]]}, {"site": "O2", "mean": -1.36, "tensor": [[-1.02, 0.26, 0.13], [0.51, -2.0, -0.49], [0.11, -0.37, -1.06]]}, {"site": "O3", "mean": -1.59, "tensor": [[-2.27, -0.93, 0.15], [-0.95, -1.61, 0.1], [0.02, 0.06, -0.89]]}, {"site": "O4", "mean": -1.54, "tensor": [[-1.24, 0.15, -0.69], [0.07, -0.9, 0.3], [-0.6, 0.41, -2.47]]}, {"site": "O5", "mean": -1.4, "tensor": [[-1.71, -0.53, -0.57], [-0.44, -1.31, -0.27], [-0.62, -0.42, -1.17]]}, {"site": "O6", "mean": -1.6, "tensor": [[-1.25, -0.86, -0.1], [-0.91, -2.65, -0.11], [-0.04, -0.05, -0.92]]}, {"site": "O7", "mean": -1.59, "tensor": [[-1.36, -0.67, -0.79], [-0.54, -1.59, -0.79], [-0.66, -0.87, -1.83]]}, {"site": "O8", "mean": -1.03, "tensor": [[-1.32, 0.08, 0.13], [0.01, -0.85, -0.08], [0.18, -0.11, -0.94]]}], "infrared_active_frequencies_cm-1": [79, 83, 92, 93, 101, 107, 116, 121, 134, 146, 164, 168, 180, 184, 190, 202, 205, 218, 229, 260, 262, 285, 289, 297, 306, 359, 398, 404, 442, 454, 455, 479, 501, 508, 511, 539, 543, 564, 570, 583, 599, 608, 623, 644, 671, 695, 718, 835, 861, 880, 888, 905, 917, 956, 970, 997, 1048, 1059, 1084, 1137, 1167, 1194, 1195, 1196, 1215, 1322, 1326, 1366, 1367], "permittivity_that_each_adds": [0.01, 0.01, 0.01, 0.01, 0.2, 0.08, 0.13, 0.07, 0.01, 0.32, 0.0, 0.03, 0.12, 0.0, 0.16, 0.01, 0.03, 0.05, 0.06, 0.0, 0.02, 0.01, 0.0, 0.01, 0.04, 0.04, 0.0, 0.01, 0.02, 0.0, 0.05, 0.0, 0.17, 0.04, 0.06, 0.0, 0.04, 0.03, 0.0, 0.07, 0.0, 0.02, 0.04, 0.01, 0.02, 0.02, 0.0, 0.11, 0.0, 0.2, 0.19, 0.05, 0.05, 0.02, 0.02, 0.01, 0.08, 0.01, 0.03, 0.01, 0.0, 0.0, 0.02, 0.01, 0.0, 0.05, 0.02, 0.03, 0.0], "other_optical_frequencies_cm-1": [50, 79, 85, 94, 98, 132, 139, 139, 149, 162, 167, 171, 176, 191, 216, 223, 233, 241, 245, 273, 344, 351, 356, 394, 406, 427, 446, 454, 472, 484, 507, 519, 537, 539, 569, 571, 579, 593, 594, 616, 642, 652, 676, 710, 847, 869, 872, 884, 911, 917, 959, 973, 993, 1002, 1038, 1091, 1100, 1122, 1178, 1191, 1237, 1247, 1299, 1355, 1360, 1401], "highest_polar_longitudinal_frequency_cm-1": 1414}, "ground_state": {"method": "r²SCAN", "program": "dft", "energy_above_hull_meV_per_atom": 0, "magnetic_order": "none"}, "notes_on_the_results": {"notes": ["Of the 2.97 that the ions add to the mean permittivity, 0.32 comes from the vibration at 146 cm⁻¹ (kinetic energy 69% Zn and 26% O). The lowest vibration that adds 0.1 or more is at 101 cm⁻¹ (53% O and 36% Zn), and adds 0.20. The polar vibrations' mean frequency, weighted by what each adds and taken over inverse squares, is 199 cm⁻¹. That leaves out those under 101 cm⁻¹, which together add only 0.04.", "The lowest optical vibration's kinetic energy is 72% O and 25% S, and the highest one's 55% O and 44% S.", "The structure's symmetry forbids piezoelectricity."]}, "run_times": {"this_property": ["r²SCAN DFPT Γ-point phonons, permittivity and Born charges with their ground state (46 atoms, 3×3×3 k-mesh, further k-points of its own for the field's response): 3.8 min on 16 vCPUs (Intel Xeon)."]}}